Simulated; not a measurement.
{"property": "how strain changes a hop's barrier", "host": "monoclinic HfO2", "formula": "HfO2", "defect": "an interstitial Ag", "symbol": "Ag_i", "method": "Plane-wave PAW DFT, in a supercell of 144 sites with one k-point away from Γ, Gaussian smearing of 0.01 eV and no symmetry, at 0 K and without vibrations, dispersion or spin–orbit coupling. The starts are the lowest form and the highest saddle of the lowest path for long-range travel that a search with elastic bands had found in r²SCAN, without strain and with an older build. r²SCAN relaxed the atoms to 0.005 eV/Å without strain, and to 0.01 at each strain of the series. The saddle, to twice those forces, came from a minimum-mode search that tested its curvature and order once but not its ends, and was mostly followed by relaxations across that mode and our own Newton steps along it. HSE06 and PBEsol each moved the atoms again, without strain. Each method has its own lattice and elastic constants, and its cutoff's middle is 570 eV in r²SCAN, 510 eV in HSE06 and 510 eV in PBEsol. Each relaxed cell was searched for lower electronic states, with an open shell's net spin held. A strained one starts from the unstrained structure and magnetic order, so another form may come lower under strain. Dipoles come from the stress less the perfect supercell's, averaged over the defect's own symmetry. Charged formation energies have Kumagai and Oba's correction, with r²SCAN's static permittivity and its slope in the strain. Their dipoles take the band edge's own slope, in place of the program's estimated offset. A barrier is a plain difference of energies.", "known_error": "This kind missed its check against measurements. The main methods missed five measured migration volumes, all small, by 93% of their mean size on average. Only one was in a host with a gap, germanium, where r²SCAN has the right sign but over twice the size. No saddle's anisotropy was checked. A migration volume can depend on the supercell's size, mostly in oxides and Ge. In r²SCAN a larger supercell changed 13 of 77 migration volumes by over 10% and 0.5 Å³, with a median of 19% among those. Ten of them were among the 32 in oxides, and two among the five in Ge.", "definitions": "Strain and stress are positive in tension. The conventional cell's a lies along x and its b in the plane of x and y, and tensors are listed as xx, yy, zz, yz, xz and xy. The elastic dipole is minus the formation energy's slope in the strain, with the atoms' chemical potentials fixed. The relaxation volume is that energy's slope in the pressure, where 1 Å³ is 6.24 meV/GPa. It's the crystal's change of volume at a fixed number of sites. An atom's listed neighbours are only its nearest, and may leave out bonds that are over about a tenth longer. A charged defect's values depend on where its electrons go, and have the Fermi level tied to the valence band's top unless they name the conduction band. Where a strain splits either edge, dipoles and slopes take its mean. The barrier is the saddle's energy over the lowest form's, which needn't lie beside it, and leaves out the defect's formation. The migration dipole is the saddle's less the mean over the lowest form's orientations, and a positive migration volume means that pressure raises the barrier. Under biaxial strain the crystal is a film on the named plane with a free face, and under uniaxial stress a bar along the named direction with free sides, both by linear elasticity.", "notes": ["Another saddle on the path lay within 0.15 eV of this one, and could become the highest under strain.", "Another path's top lay within 0.15 eV of this saddle, and could come lower under strain.", "This charge needn't be the stable one at a given Fermi level.", "Without strain, one such path runs only within one plane, or any equivalent one, and the search found none as low that spreads further.", "All the methods share a supercell and k-point that needn't have the host's symmetry. Where an unpaired electron has nearly equal orbitals to choose from, that can pick one or turn the dipole."], "host_crystal": {"space_group": "P2_1/c", "a_b_c_Å": {"r²SCAN": [5.113, 5.182, 5.295], "HSE06": [5.127, 5.174, 5.302], "PBEsol": [5.096, 5.177, 5.271]}, "β_in_r²SCAN_degrees": 99.5, "volume_per_atom_Å3": {"r²SCAN": 11.53, "HSE06": 11.56, "PBEsol": 11.43}, "bulk_modulus_GPa": {"r²SCAN": 195, "HSE06": 209, "PBEsol": 185}, "elastic_constants_in_r²SCAN_GPa": {"C11": 346, "C12": 180, "C13": 97, "C15": 48, "C22": 431, "C23": 173, "C25": -9, "C33": 280, "C35": 8, "C44": 96, "C46": -11, "C55": 100, "C66": 142}, "band_gap_eV": {"r²SCAN": 4.59, "HSE06": 5.72, "PBEsol": 3.97}, "gap_under_pressure_meV_per_GPa": {"r²SCAN": 5.4, "HSE06": 0.4, "PBEsol": 9.3}}, "lowest_form": {"charge": 2, "net_spin_μB": 1, "structure_in_r²SCAN": {"point_group_within_0.04_Å": "-1", "in_words": "One Ag lies between the sites, with 4 O at 2.08 to 2.09 Å, 2 Hf at 2.59 Å and 2 Hf at 2.99 Å. The host's other largest moves are Hf by 0.32 Å and Hf by 0.32 Å. The largest moments, in μB, are 0.37 on Ag, 0.15 on O, 0.15 on O and 0.14 on O.", "nearest_atoms_Å": ["Ag 0.00 0.00 0.00", "O 0.57 1.79 -0.91", "O 0.05 -0.94 -1.85", "O -0.05 0.94 1.85", "O -0.57 -1.79 0.91", "Hf -1.93 -0.22 1.72", "Hf 1.93 0.22 -1.72", "Hf 1.29 2.47 1.09", "Hf -1.28 -2.47 -1.09"]}, "Bader_charges_and_volumes_in_r²SCAN": "Ag +0.82 e and 12.9 Å³; the perfect host's Hf +2.73 e and 9.8 Å³; the perfect host's O -1.36 e and 12.4 Å³", "elastic_dipole_eV": {"r²SCAN": [10.6, 19.0, 14.3, 0.2, -5.1, 2.3], "HSE06": [11.1, 19.0, 15.6, 0.0, -5.5, 2.4], "PBEsol": [9.4, 17.7, 12.7, 0.1, -4.6, 2.1]}, "relaxation_volume_Å3": {"r²SCAN": 11.7, "HSE06": 11.7, "PBEsol": 11.1}, "relaxation_volume_with_the_Fermi_level_at_the_conduction_band_Å3": {"r²SCAN": 13.5, "HSE06": 11.8, "PBEsol": 14.1}}, "saddle": {"charge": 2, "net_spin_μB": 1, "structure_in_r²SCAN": {"point_group_within_0.04_Å": "1", "in_words": "One Ag lies between the sites, with 1 O at 1.99 Å, 3 O at 2.14 to 2.25 Å and 4 Hf at 2.72 to 2.82 Å. One Hf lies between the sites, with 6 O at 1.97 to 2.26 Å. One O has 1 Ag at 1.99 Å and 2 Hf at 2.12 to 2.13 Å, and lies 0.58 Å from a site of O, which in the perfect crystal has 3 neighbours at a mean 2.08 Å. A site of Hf, which in the perfect crystal has 7 neighbours at a mean 2.15 Å, is empty, with 5 O at 2.10 to 2.27 Å and 2 O at 2.48 to 2.57 Å from its middle. The host's other largest moves are O by 0.35 Å, O by 0.34 Å and O by 0.30 Å. The largest moments, in μB, are 0.31 on O, 0.27 on Ag and 0.13 on O.", "nearest_atoms_Å": ["O 0.67 0.96 1.11", "Ag -0.54 -0.51 1.65", "Hf 0.33 -0.34 -1.95", "O 1.33 -1.15 -0.47", "O 0.74 1.54 -1.52", "O -1.16 -1.67 -2.25", "Hf 2.21 -0.48 1.35", "Hf -0.93 2.17 1.81", "O 0.88 -2.08 1.99", "O 1.52 -1.83 -2.96", "O 1.04 0.43 -3.88", "O -1.78 -1.90 0.47", "O -1.48 0.89 -2.52", "O -1.96 -1.60 3.02", "O -2.05 1.04 0.32", "Hf -3.24 -0.55 1.33", "Hf -0.97 -3.30 1.78"]}, "Bader_charges_and_volumes_in_r²SCAN": "Ag +0.74 e and 13.4 Å³; Hf +2.65 e and 10.4 Å³; O -1.05 e and 11.5 Å³", "elastic_dipole_eV": {"r²SCAN": [22.4, 32.6, 19.2, -1.3, 3.8, 4.0], "HSE06": [22.6, 32.3, 20.8, -0.9, 3.1, 3.5], "PBEsol": [21.0, 31.4, 17.2, -1.4, 4.3, 4.2]}, "relaxation_volume_Å3": {"r²SCAN": 16.9, "HSE06": 17.2, "PBEsol": 16.1}, "relaxation_volume_with_the_Fermi_level_at_the_conduction_band_Å3": {"r²SCAN": 18.6, "HSE06": 17.3, "PBEsol": 19.0}}, "hop": {"largest_moves_between_its_ends": "Ag by (-0.1, 0.1, -1.6) Å", "barrier_eV": {"r²SCAN": 2.88, "HSE06": 2.88, "PBEsol": 2.71}, "migration_dipole_eV": {"r²SCAN": [11.9, 13.6, 5.0, -1.3, 8.9, 4.0], "HSE06": [11.6, 13.4, 5.3, -0.9, 8.5, 3.5], "PBEsol": [11.7, 13.7, 4.6, -1.4, 8.9, 4.2]}, "migration_volume_Å3": {"r²SCAN": 5.2, "HSE06": 5.6, "PBEsol": 5.0}, "slopes_of_the_barrier": {"meV_per_%_of_biaxial_strain": {"(0 0 1)": {"r²SCAN": -180, "HSE06": -172, "PBEsol": -186}}, "meV_per_%_of_strain_under_uniaxial_stress": {"[1 0 0]": {"r²SCAN": -16, "HSE06": -17, "PBEsol": -13}}}, "classical_rates_with_an_assumed_prefactor_of_1e13_per_s": {"at_400_°C": {"log10_of_hops_per_s": {"r²SCAN": -8.6, "HSE06": -8.6, "PBEsol": -7.3}, "factor_at_1_GPa_of_pressure": {"r²SCAN": 0.57, "HSE06": 0.55, "PBEsol": 0.59}, "range_of_the_methods_in_decades": 1.3}, "at_1000_°C": {"log10_of_hops_per_s": {"r²SCAN": 1.6, "HSE06": 1.6, "PBEsol": 2.3}, "factor_at_1_GPa_of_pressure": {"r²SCAN": 0.74, "HSE06": 0.73, "PBEsol": 0.75}, "range_of_the_methods_in_decades": 0.7}}}, "agreement_of_the_methods": "Each of the defect's volumes and slopes has 3 methods. Of the 7 that aren't close to zero, they agree on every sign, and their range is a median 9% of the largest size.", "series_in_r²SCAN": {"hydrostatic_pressure": {"volume_change_%": [-1.5, 0.0, 1.5], "pressure_GPa": [2.81, 0.0, -3.03], "lowest_form": {"mean_distance_from_Ag_to_its_4_nearest_O_Å": [2.079, 2.082, 2.086]}, "saddle": {"mean_distance_from_Ag_to_its_3_nearest_O_Å": [2.103, 2.109, 2.116]}, "barrier_eV": [2.979, 2.879, 2.786]}, "biaxial_strain_on_(0 0 1)": {"strain_%": [-2.0, -1.0, 0.0, 1.0, 2.0], "stress_GPa": [-8.93, -4.41, 0.0, 4.25, 8.31], "volume_change_per_unit_strain": 1.05, "lowest_form": {"mean_distance_from_Ag_to_its_4_nearest_O_Å": [2.085, 2.083, 2.082, 2.082, 2.082]}, "saddle": {"mean_distance_from_Ag_to_its_3_nearest_O_Å": [2.1, 2.103, 2.109, 2.117, 2.125]}, "barrier_eV": [3.225, 3.057, 2.879, 2.698, 2.518]}, "uniaxial_stress_along_[1 0 0]": {"strain_%": [-1.0, 0.0, 1.0], "stress_GPa": [-2.36, 0.0, 2.48], "volume_change_per_unit_strain": 0.52, "lowest_form": {"mean_distance_from_Ag_to_its_4_nearest_O_Å": [2.085, 2.082, 2.08]}, "saddle": {"mean_distance_from_Ag_to_its_3_nearest_O_Å": [2.107, 2.109, 2.112]}, "barrier_eV": [2.897, 2.879, 2.865]}}, "run_times": ["r²SCAN relaxation and search for lower states of the perfect supercell, in the DFT code (144 atoms): 178 s on 16 vCPUs (AMD EPYC).", "r²SCAN relaxation and search for lower states, in the DFT code (145 atoms): 246 s on 16 vCPUs (Intel Xeon).", "r²SCAN relaxations and searches for lower states under strain of the perfect supercell, in the DFT code, 3 runs (144 atoms): 237 to 475 s each on 16 vCPUs (AMD EPYC).", "r²SCAN relaxations and searches for lower states under strain, in the DFT code (145 atoms): 2,776 s on 16 vCPUs (Intel Xeon).", "r²SCAN saddle search and search for lower states, in the DFT code (145 atoms): 1,148 s on 16 vCPUs (AMD EPYC).", "r²SCAN saddle searches and searches for lower states under strain, in the DFT code (145 atoms): 2,271 s on 16 vCPUs (AMD EPYC).", "HSE06 relaxation and search for lower states of the perfect supercell, in the DFT code (144 atoms): 42 s on one H200.", "HSE06 relaxation and search for lower states, in the DFT code (145 atoms): 1,421 s on 16 vCPUs (AMD EPYC).", "HSE06 saddle search and search for lower states, in the DFT code (145 atoms): 5,066 s on 16 vCPUs (Intel Xeon).", "PBEsol relaxation and search for lower states of the perfect supercell, in the DFT code (144 atoms): 105 s on 8 vCPUs (AMD EPYC).", "PBEsol relaxation and search for lower states, in the DFT code (145 atoms): 476 s on 8 vCPUs (Intel Xeon).", "PBEsol saddle search and search for lower states, in the DFT code (145 atoms): 3,437 s on 8 vCPUs (Intel Xeon)."]}